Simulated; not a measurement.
{"formula": "Fr2KYbCl6", "space_group": "Fm-3m", "property": "refractive index and optical absorption", "method": {"name": "r²SCAN+rVV10 by independent particles, moved to HSE06's gap, without excitons, local fields, phonons or spin–orbit coupling", "program": "dft", "known_error": "We have no test on compounds of ytterbium, and in our tests on 54 other crystals with direct gaps over 1.2 eV, it missed the refractive index measured below the gap by 3% on average."}, "notes": ["Spin–orbit coupling, which is left out, splits a partly filled f shell, and may change the gap and this spectrum markedly.", "The onsets share the error of HSE06's gap. We have no test on such magnets, and in our tests on 44 magnetic insulators of 3d metals HSE06 missed the measured gap by 0.7 eV on average.", "The remaining notes are on the crystal's structure and ground state.", "Nearly all the compounds of Fr from which the hull is built are copies of like elements' compounds, so a missing competing phase is likelier than usual.", "r²SCAN binds trivalent Yb too weakly, by about 0.6 eV for each Yb atom beyond its usual error, and divalent YbCl₂ by 0.4, in our tests against measurement. It also puts Yb's filled 4f levels too high, which narrows the gap of a compound of divalent Yb or closes it.", "Beside the open 4f shell of trivalent Ce, Eu or Yb, the gap in r²SCAN+rVV10 usually opens at the 4f levels, and was 4 to 8 times too narrow in our tests on five oxides.", "With spin–orbit coupling a gap in r²SCAN+rVV10 is usually too narrow, so it needn't be nearer the real one than the gap without.", "r²SCAN+rVV10 can choose the wrong magnetic order, or give one to a crystal that really has none."], "caution": "Some of these results are doubtful; see the notes after them.", "values": {"refractive_index_at_long_wavelengths": 1.59, "electronic_permittivity": 2.54, "refractive_index_at_589_nm": 1.61, "abbe_number": 52, "onset_of_direct_absorption_at_1_per_μm_eV": 3.9, "onset_above_band_gap_eV": 0.04, "onset_of_direct_absorption_at_10_per_μm_eV": 5.46, "direct_absorption_at_589_nm_per_μm": 0, "efficiency_of_an_ideal_solar_cell_0.5_μm_thick_by_direct_absorption_percent": 0.1}, "structure": {"cell": {"a": 11.031}, "sites": [["Fr", "8c", 0.25, 0.25, 0.25], ["K", "4a", 0, 0, 0], ["Yb", "4b", 0.5, 0.5, 0.5], ["Cl", "24e", 0.2663, 0, 0]], "relaxed_in": "r²SCAN+rVV10", "starting_structure": "a guess, made by putting other elements into another crystal's structure, with its cell estimated from like compounds, by learned potentials and a fit to DFT's volumes"}, "ground_state": {"method": "r²SCAN+rVV10", "program": "dft", "energy_above_hull_meV_per_atom": 0, "magnetic_order": "ferromagnetic", "kind_of_order_is_decided_in_this_method": false}, "notes_on_the_results": {"notes": ["The shift to HSE06's gap, of 3.04 eV, is probably set by d or f levels. It would then be false for the other transitions, and this spectrum far from the real one.", "Every transition is moved up by 3.04 eV, which makes the least direct gap 3.90 eV, as in HSE06. The band gap in HSE06 is 3.87 eV, and without phonons nothing is absorbed between the two.", "The transition across r²SCAN+rVV10's least direct gap, at Γ, is forbidden or nearly so: its Kane energy 2|p|²/m is under 0.01 eV. No transition at that point up to 3.0 eV higher has a mean Kane energy of 1 eV.", "The polarisations' onsets lie close together: their spread, from where one reaches 1 per μm to where all do, is 0.03 eV.", "Up to 11 eV, the mean ε₂, smoothed by 0.1 eV, has peaks of 0.34 at 4.1 eV, 0.43 at 5.5 eV, 0.26 at 6.3 eV and 3.9 at 9.9 eV.", "The shift exceeds the gap that it corrects, so the strength of the absorption near the edge is uncertain. Where that absorption is strong, the index is uncertain too, even at long wavelengths. In a magnet one shift for all transitions is crude, and those within an ion's own shell, which colour many such crystals, are missing. Its magnetic order, with its orbitals, has less symmetry than the given structure, and so adds to any difference between polarisations. Domains, or warmth, would average that part out. r²SCAN+rVV10 misplaces the f levels of Yb, so the transitions from or to them are unreliable.", "The order of its spins splits polarisations that the given structure makes alike, so the spread of the onsets is unsure, and the birefringence may owe something to that order.", "The remaining notes are on the crystal's structure and ground state.", "The magnetic order is undecided, since the lowest states are too close to rank with confidence. The spins lie 7.8 Å or more apart and hardly couple, so they would be paramagnetic at all but the lowest temperatures.", "A distortion to a lower symmetry strains the crystal by up to 0.4% and shifts atoms by up to 0.01 Å, which is averaged out in the structure that is given."]}, "run_times": {"this_property": ["HSE06 single point with band energies (10 atoms, 3×3×3 k-mesh, bands at 3 k-points, spin-polarised): 3.4 min on 32 vCPUs (Intel Xeon).", "r²SCAN+rVV10 single point with independent-particle optics, 2 runs (10 atoms, 5×5×5 k-mesh, spin-polarised): 20 s (1 k-point for the optics, 22 empty bands) and 4.1 min (63 empty bands, k·p interpolation between the k-points) on 16 vCPUs.", "Together these used 3.0 vCPU-hours."]}}